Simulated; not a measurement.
{"formula": "IrPTe", "space_group": "Pca2_1", "property": "band gap under pressure", "method": {"name": "r²SCAN, from cells of slightly less and more volume with the shape and atoms relaxed, at 0 K", "program": "dft", "known_error": "In our tests of r²SCAN on nine mostly stiff crystals without moments, the gap's dE/d ln V was on average 1.0 eV from the measured one and its dE/dP 7 meV per GPa, though a soft crystal's error per GPa can be many times that."}, "notes": ["The slopes leave out spin–orbit coupling, which can change them."], "caution": "Some of these results are doubtful; see the notes after them.", "values": {"gap_slope_with_pressure_meV_per_GPa": -10.1, "gap_slope_with_log_volume_eV": 1.65, "least_direct_gap_slope_with_log_volume_eV": -0.65, "hydrostatic_bulk_modulus_GPa": 164}, "structure": {"cell": {"a": 6.064, "b": 6.101, "c": 6.055}, "sites": [["Ir", "4a", 0.0201, 0.2228, 0], ["P", "4a", 0.122, 0.1185, 0.3703], ["Te", "4a", 0.1163, 0.6409, 0.1086]], "relaxed_in": "r²SCAN", "starting_structure": "a calculated one from the Alexandria database"}, "ground_state": {"method": "r²SCAN", "program": "dft", "energy_above_hull_meV_per_atom": 5, "band_gap_eV": 0.94, "band_gap_with_spin_orbit_eV": 0.88, "magnetic_order": "none"}, "notes_on_the_results": {"notes": ["With 2% less and more volume (steps of 0.02 in ln V), and the shape and atoms relaxed, the pressure changes by +3.45 and −3.11 GPa, which is a bulk modulus of 164 GPa. Each 1% of volume changes a by 0.32%, b by 0.36% and c by 0.32%.", "The r²SCAN gap changes by −36 meV when squeezed and by +30 meV when stretched, so dE/d ln V is 1.65 eV and dE/dP is −10.1 meV per GPa.", "The least direct gap changes by +11 meV when squeezed and by −15 meV when stretched, so its dE/d ln V is −0.65 eV and its dE/dP is 4.0 meV per GPa.", "A slope of under 1 eV in the volume is within the method's error, so even its sign is unsure.", "The remaining notes are on the crystal's structure and ground state.", "Without spin–orbit coupling, a narrow gap in r²SCAN of a compound of Sb, Te, Hg or Tl can be too wide as well as too narrow."]}, "run_times": {"this_property": ["r²SCAN relaxation in a fixed cell, 6 runs (12 atoms, 200 k-points): from 11 s (3 steps) to 30 s (4 steps) on 16 vCPUs, summing to 2.1 min.", "r²SCAN single point with band energies, 3 runs (12 atoms, bands at 45 k-points): from 28 s (36 k-points) to 35 s (96 k-points) on 4 vCPUs (Intel Xeon), summing to 98 s.", "Together these used 40 vCPU-minutes."]}}